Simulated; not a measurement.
{"material": "Al0.67Sc0.33N with La on 8.33% of the cation sites, as a (0001) film at -3% biaxial strain", "series": ["Wurtzites with 4 La on cation sites, in a cell of 48 formula units, as a film at -3% strain: the host changes", "Al0.67Sc0.33N with 4 X on cation sites, in a cell of 48 formula units, as a film at -3% strain: the element X changes", "Al0.67Sc0.33N with 4 La on cation sites, in a cell of 48 formula units, as a film: the strain changes", "Al0.67Sc0.33N with n La on cation sites, in a cell of 48 formula units, as a film at -3% strain: the number n changes"], "method": "Plane-wave PAW DFT in our DFT code, with static nuclei, in a neutral periodic cell of 48 formula units, Al28Sc16La4N48. Structures were searched with the learned potential PET-MAD, which also proposed the steps, and relaxed on r²SCAN+rVV10's forces at the k-point (¼, ¼, ¼). Values in r²SCAN, PBEsol and LDA are each relaxed again in that functional, on its own lattice, and HSE06's are single points on the r²SCAN+rVV10 structures. Energies, gaps and charges are taken on four k-points that include Γ, after a search for lower electronic states, which also tries spin in the main method, and in the others if the gap is narrow. A gap is between the last filled and the first empty level there, a defect's included. The smooth cutoff is centred at 570 eV, or 510 eV in HSE06. The film is a bulk cell with no surfaces, whose plane is held at this strain from the same composition's stress-free wurtzite phase (positive is tensile). Its height is free. The cations are in one fixed quasi-random arrangement. Coordinations are Hoppe's effective ones, with their weighted bond lengths. The dopants' and vacancies' sites aren't searched again in the reversed state, so it can differ in energy. Uniform reversal is a climbing elastic band on which the columns of atoms along c are held in step. The atoms are otherwise free. A barrier is its top over the starting state. That top wasn't tested for a second unstable direction, so a lower way may lie beside it. The polarisation is half the charge that a reversal moves along c, by Berry phases. Those phases, and the images' and the reversed state's energies, are at (¼, ¼, ¼). The steepest slope is the field along c at which the band's own path would run downhill throughout. Nothing is relaxed in a field, so it only estimates the intrinsic coercive field. Real films switch by nuclei and moving walls, at lower fields. The free path holds no atoms, and its barrier depends on the cell's size. It was searched with PET-MAD, on which its way between the saddles rests. The other methods have only the saddle that is highest in the main one.", "known_errors": ["The checks against measurements give mean differences, for r²SCAN+rVV10 unless another method is named. Our marks were set beforehand. A value's is in brackets, and changes between compositions or stresses have to be within 50% of their size, with 80% going the right way.", "The polarisation, against the remanent one of AlScN, AlBN, AlYN, AlGdN, GaScN and ZnMgO films: 7% off on 15 values (mark 10%); the changes are 37% off; 6 of 6 go the right way. This met our marks.", "The steepest slope of a uniform reversal's energy against its polarisation, in stress-free cells, against alloy films' coercive fields: 4.0 times as large on 9 values (mark 50%). This missed our marks. In clamped AlScN it's 6 times. Films switch by nuclei and moving walls.", "That slope's relative changes, against those of coercive fields: the changes are 39% off; 12 of 14 go the right way. This met our marks.", "Barriers have no measured values. Other dopants weren't checked, nor the effects of vacancies.", "VASP's r²SCAN+rVV10 differs by 1% on 6 barriers (of 228 meV per formula unit on average).", "In undoped crystals, on 24 barriers (of 409 meV per formula unit on average), the differences from the RPA are 3% for r²SCAN+rVV10, 4% for r²SCAN, 8% for PBEsol, 4% for LDA and 2% for HSE06.", "The free path is searched twice, the second time harder, and the lower sound one is kept. ", "Our DFT code warns that the Berry phases' mesh is coarse, but 2×2×4 k-points changed 7 polarisations by 0.2% at most.", "Another quasi-random arrangement of the dopants changed 12 uniform barriers by 4% on average, and 19 meV per formula unit at most."], "starting_state": {"r²SCAN+rVV10": {"a_A": 3.229, "c_A": 5.261, "c_over_a": 1.629, "mean_u": 0.3824, "least_and_most_buckling_of_a_column_A": [0.31, 0.78], "volume_per_cation_site_A3": 23.76, "by_element": {"Al": {"coordination": 4.0, "bond_A": 1.897, "bader_charge_e": 2.49}, "Sc": {"coordination": 4.0, "bond_A": 2.072, "bader_charge_e": 1.86}, "La": {"coordination": 4.0, "bond_A": 2.316, "bader_charge_e": 1.78}, "N": {"coordination": 3.6, "bond_A": 1.948, "bader_charge_e": -2.22}}, "mean_stress_in_the_plane_GPa": -8.5}, "gap_eV": {"r²SCAN+rVV10": 2.98, "HSE06": 3.82}}, "uniform_reversal": {"by the layered hexagonal structure": {"motion": "Each buckled layer flattens, and buckles the other way.", "barrier_meV_per_formula_unit": {"r²SCAN+rVV10": 457.6, "HSE06": 453.0}, "polarisation_uC_per_cm2": {"r²SCAN+rVV10": 121.8, "r²SCAN": 121.6, "PBEsol": 120.9, "LDA": 122.4}, "reversed_state's_energy_meV_per_formula_unit": {"r²SCAN+rVV10": 12.2, "r²SCAN": 11.3, "PBEsol": 11.6, "LDA": 13.2}, "no_field": "In r²SCAN+rVV10, r²SCAN, PBEsol and LDA the band takes another way, or is too irregular for one.", "r²SCAN+rVV10": {"anions'_mean_travel_against_the_cations_A": 1.248, "effective_charge_of_an_anion_over_that_travel_e": -2.9, "images": {"charge_switched_uC_per_cm2": [0.0, 0.0, 0.0, 0.2, 0.7, 2.2, 9.8, 25.3, 54.2, 76.5, 95.2, 112.0, 127.2, 132.8, 149.6, 182.8, 220.1, 238.2, 242.5, 243.2, 243.4, 243.1, 243.4, 243.2, 243.6], "energy_meV_per_formula_unit": [0.0, 0.1, 0.1, 2.8, 15.7, 36.6, 105.4, 210.0, 370.2, 439.6, 457.5, 444.6, 422.3, 418.6, 410.3, 352.5, 183.8, 71.8, 32.2, 16.2, 12.8, 13.9, 12.6, 13.8, 12.2], "largest_force_left_eV_per_A": 0.27}}, "top": {"r²SCAN+rVV10": {"a_A": 3.229, "c_A": 5.39, "c_over_a": 1.669, "mean_u": 0.4721, "least_and_most_buckling_of_a_column_A": [0.06, 0.2], "volume_per_cation_site_A3": 24.34, "by_element": {"Al": {"coordination": 3.5, "bond_A": 1.839, "bader_charge_e": 2.48}, "Sc": {"coordination": 3.9, "bond_A": 2.064, "bader_charge_e": 1.86}, "La": {"coordination": 3.4, "bond_A": 2.29, "bader_charge_e": 1.78}, "N": {"coordination": 3.2, "bond_A": 1.9, "bader_charge_e": -2.21}}, "mean_stress_in_the_plane_GPa": -14.7}, "gap_eV": {"r²SCAN+rVV10": 1.94, "HSE06": 2.7}}}}, "lowest_free_path_found": {"search": "PET-MAD relaxed 10 paths, towards 1 reversed state. The one that was kept, by its r²SCAN+rVV10 top, began as the route by the layered hexagonal structure, taken by single columns. It has 21 high summits in PET-MAD, of which r²SCAN+rVV10 refined 1.", "barrier_meV_per_formula_unit": {"r²SCAN+rVV10": 54.7, "r²SCAN": 50.2, "PBEsol": 53.2, "LDA": 56.6, "HSE06": 48.5}, "r²SCAN+rVV10": {"barrier_eV_per_cell": 2.63, "barrier_over_the_lowest_uniform_one": 0.12, "columns_at_the_top": {"under a fifth of the way": 10, "on their way": 1, "over four fifths of the way": 13}}, "top": {"r²SCAN+rVV10": {"a_A": 3.229, "c_A": 5.379, "c_over_a": 1.666, "mean_u": 0.5163, "least_and_most_buckling_of_a_column_A": [-0.83, 0.85], "volume_per_cation_site_A3": 24.29, "by_element": {"Al": {"coordination": 3.9, "bond_A": 1.893, "bader_charge_e": 2.49}, "Sc": {"coordination": 4.0, "bond_A": 2.073, "bader_charge_e": 1.86}, "La": {"coordination": 3.9, "bond_A": 2.325, "bader_charge_e": 1.79}, "N": {"coordination": 3.5, "bond_A": 1.946, "bader_charge_e": -2.22}}, "mean_stress_in_the_plane_GPa": -8.0}, "gap_eV": {"r²SCAN+rVV10": 2.75, "HSE06": 3.59}}}, "changes": {"from": "Al0.67Sc0.33N with La on 8.33% of the cation sites, as a (0001) film at 0% biaxial strain", "the barrier to uniform reversal by the layered hexagonal structure, in meV per formula unit": {"r²SCAN+rVV10": 150.3, "HSE06": 150.0, "methods_agree_on_the_sign": "yes"}, "the barrier on the lowest free path found, in meV per formula unit": {"r²SCAN+rVV10": -5.6, "r²SCAN": -6.8, "PBEsol": -5.0, "LDA": -4.4, "HSE06": -7.6, "methods_agree_on_the_sign": "yes"}, "the polarisation that reverses by the layered hexagonal structure, in μC/cm²": {"r²SCAN+rVV10": 17.4, "r²SCAN": 16.8, "PBEsol": 18.3, "LDA": 19.1, "methods_agree_on_the_sign": "yes"}}, "r²SCAN+rVV10_structure_at_the_top_by_the_layered_hexagonal_structure": {"cell_A": [[9.688, 0.0, 0.0], [0.0, 11.187, 0.0], [0.0, 0.0, 10.78]], "fractional_positions": {"Al": "0.0015 0.0126 0.9715; 0.1646 0.2428 0.0452; 0.0010 0.1506 0.2516; 0.0018 0.0044 0.4765; 0.1614 0.2593 0.4292; 0.0074 0.1331 0.7173; 0.1823 0.9261 0.2897; 0.9809 0.5135 0.4117; 0.9961 0.6595 0.7202; 0.1717 0.9130 0.6640; 0.3456 0.1734 0.2147; 0.5016 0.4127 0.2330; 0.5163 0.2518 0.5011; 0.3213 0.4953 0.9849; 0.4839 0.7677 0.9714; 0.5018 0.9296 0.2923; 0.5115 0.7576 0.4799; 0.5079 0.9186 0.6850; 0.8443 0.2310 0.0273; 0.6676 0.1620 0.1986; 0.6702 0.0177 0.4562; 0.8351 0.2516 0.4509; 0.6855 0.1214 0.8046; 0.8303 0.9282 0.2816; 0.6727 0.5026 0.4798; 0.8412 0.7482 0.5004; 0.6703 0.6764 0.6835; 0.8282 0.9271 0.6579", "Sc": "0.1595 0.4242 0.2257; 0.9874 0.4989 0.0033; 0.1839 0.7539 0.8971; 0.1608 0.7338 0.4958; 0.3027 0.9677 0.0483; 0.5048 0.2382 0.9877; 0.3389 0.0363 0.4718; 0.3313 0.1240 0.7985; 0.4794 0.3950 0.7301; 0.3497 0.6784 0.2520; 0.3341 0.4765 0.4675; 0.3634 0.6533 0.6891; 0.6759 0.9403 0.0468; 0.8144 0.4120 0.2189; 0.8356 0.7843 0.8823; 0.6885 0.6798 0.2624", "La": "0.1356 0.3923 0.7425; 0.0077 0.7485 0.1374; 0.7965 0.3849 0.7159; 0.6412 0.5310 0.9711", "N": "0.0071 0.9854 0.2590; 0.1661 0.2369 0.2310; 0.9989 0.1683 0.4383; 0.1320 0.4194 0.4349; 0.0025 0.9844 0.6568; 0.1739 0.1974 0.7085; 0.0123 0.1671 0.9990; 0.1683 0.4091 0.0216; 0.9791 0.5245 0.2070; 0.2265 0.8083 0.1802; 0.9828 0.6757 0.4264; 0.1691 0.9190 0.4718; 0.9638 0.5114 0.6758; 0.1616 0.7445 0.6874; 0.0008 0.6620 0.9067; 0.1421 0.9161 0.9457; 0.3415 0.0205 0.2799; 0.5115 0.2560 0.1953; 0.3401 0.2166 0.4605; 0.5296 0.4094 0.5061; 0.3353 0.9644 0.7212; 0.5229 0.2124 0.7677; 0.3203 0.1536 0.0257; 0.4572 0.4058 0.9303; 0.3456 0.4923 0.2557; 0.5172 0.7736 0.2596; 0.3510 0.6655 0.4645; 0.5126 0.9286 0.4699; 0.3146 0.4850 0.6672; 0.5211 0.7625 0.6540; 0.3527 0.6529 0.9572; 0.4762 0.9248 0.9732; 0.6648 0.0122 0.2627; 0.8405 0.2287 0.2069; 0.6740 0.1764 0.4669; 0.8251 0.4163 0.4325; 0.6706 0.9847 0.7138; 0.8418 0.1932 0.7368; 0.6855 0.1396 0.0029; 0.8264 0.3913 0.9902; 0.6421 0.5107 0.1988; 0.7966 0.8077 0.1764; 0.6791 0.6659 0.4669; 0.8286 0.9184 0.4665; 0.6215 0.5304 0.7286; 0.8408 0.7573 0.6759; 0.6595 0.7337 0.9464; 0.8447 0.9437 0.9439"}}, "run_times": ["one route's r²SCAN+rVV10 relaxations and elastic bands in our DFT code, with starts and steps from PET-MAD (96 atoms): 9,386 s on 8 vCPUs (Intel Xeon).", "a search for paths with PET-MAD, and its r²SCAN+rVV10 saddles in our DFT code, 2 runs (96 atoms): 1,964 to 4,603 s each on 16 vCPUs (AMD EPYC, Intel Xeon).", "r²SCAN+rVV10 single points in our DFT code, with a search for lower electronic states and Bader charges (96 atoms): 539 s on 8 vCPUs (AMD EPYC).", "the phases, bands and saddle relaxed again in r²SCAN, in our DFT code, with steps from PET-MAD (96 atoms): 1,340 s on 8 vCPUs (Intel Xeon).", "r²SCAN single points in our DFT code, with a search for lower electronic states (96 atoms): 341 s on 8 vCPUs (Intel Xeon).", "the phases, bands and saddle relaxed again in PBEsol, in our DFT code, with steps from PET-MAD (96 atoms): 973 s on 8 vCPUs (Intel Xeon).", "PBEsol single points in our DFT code, with a search for lower electronic states (96 atoms): 70 s on 8 vCPUs (Intel Xeon).", "the phases, bands and saddle relaxed again in LDA, in our DFT code, with steps from PET-MAD (96 atoms): 1,012 s on 8 vCPUs (AMD EPYC).", "LDA single points in our DFT code, with a search for lower electronic states (96 atoms): 62 s on 8 vCPUs (Intel Xeon).", "HSE06 single points in our DFT code, with a search for lower electronic states (96 atoms): 512 s on 16 vCPUs (AMD EPYC).", "r²SCAN+rVV10 single points in our DFT code, with a search for lower electronic states and Berry phases (96 atoms): 1,467 s on 8 vCPUs (Intel Xeon).", "r²SCAN single points in our DFT code, with a search for lower electronic states and Berry phases (96 atoms): 1,221 s on 8 vCPUs (Intel Xeon).", "PBEsol single points in our DFT code, with a search for lower electronic states and Berry phases (96 atoms): 294 s on 8 vCPUs (AMD EPYC).", "LDA single points in our DFT code, with a search for lower electronic states and Berry phases (96 atoms): 216 s on 8 vCPUs (AMD EPYC)."]}